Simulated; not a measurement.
{"formula": "CaCu2Si", "space_group": "R3m", "property": "Bader charges", "method": {"name": "r²SCAN, with Bader's analysis of the density", "program": "our DFT code", "known_error": "In our tests on over 100 crystals, our DFT code's and VASP's mean charges of an element differed by 0.01 e in the median, and by about 0.3 e at most, in perchlorates, where our DFT code's match a calculation with all the electrons."}, "notes": ["A Bader charge is not an oxidation state: in a salt it's usually smaller, and in an alloy it also counts how the atoms share the space.", "Our own script averages the atoms' charges, and gives any maximum of the density on a bond between two like atoms of a non-metal or metalloid to those atoms.", "Electrons between the atoms, as in an electride, count as an atom's unless the density has a maximum there."], "values": {"mean_charges_e": {"Ca": 1.4, "Cu": -0.4, "Si": -0.61}, "mean_basin_volumes_Å3": {"Ca": 15.0, "Cu": 18.0, "Si": 22.3}}, "structure": {"cell": {"a": 4.082, "c": 15.237}, "sites": [["Ca", "3a", 0, 0, 0], ["Cu", "3a", 0, 0, 0.1906], ["Cu", "3a", 0, 0, 0.487], ["Si", "3a", 0, 0, 0.8045]], "relaxed_in": "r²SCAN", "starting_structure": "a calculated one from the Alexandria database"}, "ground_state": {"method": "r²SCAN", "program": "our DFT code", "energy_above_hull_meV_per_atom": 53, "magnetic_order": "none"}, "notes_on_the_results": {"notes": ["The remaining notes are on the crystal's structure and ground state.", "The crystal lies 53 meV per atom above another structure of this formula, one from Alexandria in space group P6_3/mmc."]}, "run_times": {"this_property": ["Our DFT code, r²SCAN single point with Bader charges (4 atoms, 3,584 k-points): 52 s on 4 vCPUs (Intel Xeon)."]}}